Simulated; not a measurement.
{"formula": "FeIr3", "space_group": "Pm-3m", "property": "lattice thermal conductivity", "of": {"temperature_K": 300}, "method": {"name": "the phonons' Boltzmann equation with three-phonon, four-phonon and isotope scattering but none by electrons or spins, and wave-like tunnelling between branches, on forces from r²SCAN", "program": "The DFT code, phono3py 4.13 and FourPhonon 1.3, with our own scripts for the force constants", "known_error": "In our test on six metals, against the lattice's part in published calculations that have the electrons' scattering, three came within 15% and three were about 2 to 4 times too high, and four carbides and nitrides that we checked for their high values were 4 to 9 times too high."}, "notes": ["The conductivity is a mean over directions, for the perfect lattice as it is at 0 K, whether or not that survives to this temperature.", "The force constants were fitted to the forces in 54 randomly displaced supercells, without the long-range forces of Born charges, which need a gap.", "In r²SCAN the crystal has no gap, or one of under 0.1 eV. Heat that electrons carry, which is most of a good metal's, is left out, and so is their scattering of phonons. In our test, InAs, InSb and black phosphorus, whose calculated gaps are under 0.1 eV, came within 13% of their measured conductivities. Cu, TiC and θ-TaN came within 15% of the lattice's part in published calculations that have that scattering, but W was 4 times as high. Al was about 2 to 3.5 times as high as published even without it.", "The strongest bonds set the cubic forces' share, which says little of a loosely held atom.", "The carriers' medians are weighted by the heat that each mode carries, and that of the free path needn't be the product of the other two. These medians follow whichever modes still carry the heat, so more scattering can raise them.", "Branches are counted from the lowest at each wavevector.", "The phonons' mesh has 3,375 wavevectors, and a listed mode's share of the heat is that of all its equivalent wavevectors together. The modes nearest Γ also stand for the longer waves that the mesh misses, so their shares, and those of the lowest frequencies, depend on the mesh.", "Tunnelling between branches is in the conductivity, and is left out of the shares of the heat and of the medians. Tunnelling isn't calculated again for any figure in grains, with one isotope or without four-phonon scattering.", "The grains' walls are taken to scatter every phonon.", "The heat capacity and the diffusivity too are the vibrations' alone.", "The supercells' electrons are smeared by 0.2 eV, which weakens any anomaly that comes from the Fermi surface.", "Wavevectors q are in the reciprocal axes of the conventional cell.", "The values leave out spin–orbit coupling.", "The remaining notes are on the crystal's structure and ground state.", "A real form can lie above another if it is made at high pressure or temperature. DFT can also misrank two forms, as r²SCAN puts rutile above anatase, and hcp Co above bcc.", "r²SCAN puts the magnetic metals Cr, Fe and Co too low in energy beside many of their compounds, so one that has been made can seem unstable, most of all where that element is among its competing phases.", "r²SCAN can give a metal moments that are too large, or that the real one lacks, and can choose the wrong order."], "caution": "The crystal's structure or ground state is in some doubt; see the notes after the results.", "structure": {"cell": {"a": 3.806}, "sites": [["Fe", "1a", 0, 0, 0], ["Ir", "3c", 0, 0.5, 0.5]], "relaxed_in": "r²SCAN", "starting_structure": "a calculated one from the Materials Project"}, "values": {"conductivity_W_per_m_K": 8.5, "isotopically_pure_conductivity_W_per_m_K": 8.5, "conductivity_in_100_nm_grains_W_per_m_K": 5.9, "lattice_thermal_diffusivity_mm2_per_s": 2.9, "isochoric_heat_capacity_MJ_per_m3_K": 2.88, "heat_carriers": {"median_free_path_nm": 17, "median_speed_km_per_s": 2.3, "median_lifetime_ps": 8.6, "percent_of_heat_capacity_that_carries_half_the_heat": 2.8}, "frequency_below_which_heat_is_carried_cm-1": {"50%": 78, "90%": 143}, "percent_of_heat_by_frequency_cm-1": {"0 to 20": 4, "20 to 40": 22, "40 to 60": 11, "60 to 80": 15, "80 to 100": 13, "100 to 120": 12, "120 to 140": 11, "140 to 160": 10, "over 160": 2}, "percent_of_heat_by_branch": {"1": 20, "2": 20, "3": 31, "4": 6, "5": 3, "6": 8, "7 to 12": 11}, "modes_that_carry_the_most_heat": [{"branch": 3, "at": "q = (1/15, 0, 0)", "equivalent_wavevectors": 6, "frequency_cm-1": 28, "speed_km_per_s": 4.7, "lifetime_ps": 220, "percent_of_heat": 14.6}, {"branch": 3, "at": "q = (1/15, 1/15, 0)", "equivalent_wavevectors": 12, "frequency_cm-1": 43, "speed_km_per_s": 5.0, "lifetime_ps": 20, "percent_of_heat": 2.5}, {"branch": 1, "at": "q = (1/15, 1/15, 0)", "equivalent_wavevectors": 12, "frequency_cm-1": 18, "speed_km_per_s": 2.2, "lifetime_ps": 79, "percent_of_heat": 2.0}, {"branch": 3, "at": "q = (2/15, 1/15, 0)", "equivalent_wavevectors": 24, "frequency_cm-1": 64, "speed_km_per_s": 4.4, "lifetime_ps": 12, "percent_of_heat": 1.9}, {"branch": 1, "at": "q = (2/15, 1/15, 0)", "equivalent_wavevectors": 24, "frequency_cm-1": 33, "speed_km_per_s": 3.0, "lifetime_ps": 24, "percent_of_heat": 1.8}, {"branch": 3, "at": "q = (2/15, 1/15, 1/15)", "equivalent_wavevectors": 24, "frequency_cm-1": 73, "speed_km_per_s": 4.6, "lifetime_ps": 8.6, "percent_of_heat": 1.4}, {"branch": 1, "at": "q = (2/15, 1/15, 1/15)", "equivalent_wavevectors": 24, "frequency_cm-1": 36, "speed_km_per_s": 2.7, "lifetime_ps": 21, "percent_of_heat": 1.2}, {"branch": 2, "at": "q = (1/15, 1/15, 0)", "equivalent_wavevectors": 12, "frequency_cm-1": 27, "speed_km_per_s": 3.3, "lifetime_ps": 22, "percent_of_heat": 1.2}], "heat_capacity_weighted_anharmonic_linewidth_percent_of_frequency": 1.5, "cubic_forces_at_classical_thermal_displacements_percent_of_harmonic": 16, "four_phonon_percent_of_heat_carrying_phonons_scattering": 10, "tunnelling_percent_of_conductivity": 2}, "ground_state": {"method": "r²SCAN", "program": "dft", "energy_above_hull_meV_per_atom": 31, "magnetic_order": "antiferromagnetic"}, "notes_on_the_results": {"notes": ["The forces are those of its antiferromagnetic order at 0 K. Its spins then have less symmetry than the crystal, so the fit averages the force constants over their domains, and misses the harmonic forces by 4.7%. Heat that the spins carry is left out, and so is their scattering of phonons.", "The conductivity would be 13% higher without four-phonon scattering, and 3% lower in the relaxation-time approximation.", "Our own correction for the longest sound waves, which phono3py's mesh samples poorly, gives 10% of the conductivity.", "A separate calculation of its harmonic spectrum, by frozen waves, found no imaginary mode at its own wavevectors.", "The remaining notes are on the crystal's structure and ground state.", "Another structure of this formula, one from the Materials Project in space group I4/mmm, lies 16 meV per atom below the crystal.", "In its magnetic order, a distortion strains the crystal by up to 0.6%, which is averaged out in the structure that is given."]}, "run_times": {"this_property": ["Drawing of randomly displaced supercells: 1 s on 4 vCPUs (Intel Xeon).", "r²SCAN single point, 58 runs (spin-polarised): from 46 s (24 atoms, 45 k-points) to 12 min (40 atoms, 45 k-points) on 16 vCPUs, summing to 3.5 h.", "phono3py and FourPhonon, phonon Boltzmann transport with three-phonon scattering and randomly sampled four-phonon processes, after a fit of force constants to given forces (4 atoms, 3,375 three-phonon q-points): 67 s on 16 vCPUs (Intel Xeon).", "Together these used 56 vCPU-hours."]}}